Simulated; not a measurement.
{"material": "amorphous Cu₆₃N₁₆Ti₁₄Ni₇", "nominal_atomic_percent": {"Cu": 63.0, "N": 16.0, "Ni": 7.0, "Ti": 14.0}, "how_its_cells_were_made": "The learned potential PET-MAD-S 1.6 cooled 6 melts of about 100 atoms (starting temperature 2800 to 2900 K) at 61 to 190 K/ps, with its pressure corrected to DFT's, to 45% of their starting temperature, and then to 300 K in a few ps. VASP, in r²SCAN at one k-point, without spin, then relaxed each glass's atoms and volume at 0 K. Springs keep nitrogen atoms from pairing while a cell is hot, so a real melt might lose that nitrogen as gas. So fast a quench leaves more disorder than a real glass has, and the composition may really crystallise or unmix.", "caution": "Some of these results are doubtful; see the notes after them.", "cell": "Number 1 of 6. One cell's values scatter about the glass's.", "atoms_in_the_cell": {"Cu": 62, "N": 16, "Ni": 7, "Ti": 14}, "structure": {"method": "A learned potential's quench, relaxed in r²SCAN by VASP.", "cubic_cell_side_angstrom": 10.494, "positions_angstrom": {"Cu": [[1.1, 9.78, 5.08], [8.22, 5.02, 10.1], [1.3, 5.78, 9.19], [7.76, 10.48, 7.13], [0.81, 9.04, 9.73], [3.28, 0.25, 5.81], [8.68, 1.95, 8.29], [2.02, 3.63, 7.29], [5.77, 1.03, 8.32], [9.84, 5.57, 3.6], [4.34, 9.6, 7.65], [8.66, 6.51, 1.65], [0.75, 7.05, 5.31], [10.28, 3.87, 8.99], [9.03, 2.68, 0.21], [6.62, 5.78, 6.21], [3.67, 5.58, 8.96], [2.41, 7.47, 0.18], [8.3, 4.35, 5.22], [4.73, 7.67, 9.73], [6.93, 8.31, 6.38], [4.09, 2.39, 6.62], [1.58, 2.01, 5.31], [4.53, 4.74, 6.78], [2.21, 3.51, 9.63], [9.97, 0.51, 10.14], [4.82, 7.21, 7.23], [5.78, 0.68, 5.93], [10.38, 4.74, 0.91], [8.16, 6.95, 8.1], [0.77, 4.41, 5.15], [6.9, 3.1, 9.61], [9.83, 6.86, 10.03], [2.66, 7.78, 8.34], [10.01, 3.09, 6.62], [10.44, 5.47, 7.16], [9.96, 8.09, 3.58], [6.48, 3.06, 7.2], [3.88, 6.4, 4.96], [7.05, 7.14, 10.32], [0.82, 1.7, 8.38], [6.44, 9.04, 8.64], [3.24, 1.3, 8.55], [5.77, 3.2, 5.01], [7.51, 0.62, 10.07], [9.96, 10.11, 7.98], [5.54, 4.85, 0.3], [2.17, 8.12, 3.63], [4.6, 3.34, 8.9], [6.14, 5.47, 8.6], [10.04, 0.83, 6.01], [2.82, 8.31, 6.03], [0.72, 6.92, 1.76], [1.8, 10.02, 7.55], [2.47, 5.19, 1.05], [8.28, 4.51, 7.68], [5.19, 1.63, 0.07], [1.88, 5.71, 3.48], [9.45, 8.87, 6.01], [8.66, 8.92, 9.52], [3.21, 4.03, 4.88], [0.28, 7.74, 7.74]], "N": [[6.74, 9.18, 3.56], [9.15, 9.63, 2.62], [6.45, 0.24, 1.19], [4.07, 1.18, 1.64], [1.28, 0.84, 2.16], [4.72, 0.42, 4.34], [5.9, 3.05, 3.01], [3.62, 9.03, 2.65], [4.4, 5.11, 1.83], [9.78, 3.0, 2.08], [2.85, 2.54, 3.7], [8.08, 1.51, 3.59], [5.69, 8.01, 1.04], [2.26, 3.21, 1.07], [5.32, 6.94, 3.76], [7.59, 5.4, 2.94]], "Ni": [[7.89, 1.92, 5.54], [8.85, 6.67, 5.74], [1.77, 9.44, 1.56], [2.35, 5.96, 6.74], [9.8, 8.81, 1.11], [9.72, 2.61, 4.17], [3.1, 9.71, 9.75]], "Ti": [[3.98, 3.12, 2.21], [7.93, 3.43, 2.67], [8.27, 10.17, 4.23], [7.3, 7.13, 3.94], [4.27, 7.1, 2.07], [3.04, 0.5, 3.23], [1.22, 2.95, 2.7], [4.59, 9.73, 1.04], [7.31, 9.11, 1.66], [4.92, 8.94, 4.27], [5.67, 5.03, 3.31], [2.33, 1.3, 0.54], [6.05, 1.09, 2.99], [9.84, 0.91, 2.13]]}}, "density": {"method": "The volume that VASP's r²SCAN gave after the learned potential's quench.", "known_error": "Against 31 measured amorphous metals it was 3% high on average, and its root-mean-square error in a change was 9%.", "g_per_cm3": 7.54}, "resistivity": {"method": "Calculated by the Kubo–Greenwood formula, in r²SCAN without spin, by our plane-wave PAW DFT code, at 500 eV on a shifted 3×3×3 mesh. The formula's delta function is broadened to a half-width of 0.1 eV at 1/e of its height. The conductivity is averaged over the axes. The structure is VASP's relaxed one, with no thermal motion, so the temperature enters only by the Fermi function. Spin–orbit coupling, localisation beyond the cell, and a real sample's impurities, voids and surfaces are left out.", "known_error": "It narrowly missed our bar on 93 measured amorphous metals with under 40% of Mn, Fe and Co. It was about 10% low on average, and the root-mean-square error of the logarithm was 26% (32% among films), against 53% for one constant. By a split made afterwards, the 71 that are based on transition metals give 21% against 28%, with 83% of clearly different pairs in the right order, where our bar is 85%. All ten that measure over 300 µΩ cm came out at 0.4 to 0.7 of that. Only one of the 93 held nitrogen, and none was a boride or phosphide of an early transition metal.", "cautions": ["Some of these results are doubtful; see the notes after them."], "at_300_k_microohm_cm": 104.0, "at_other_broadenings_microohm_cm": {"0.05 eV": 108.0, "0.2 eV": 112.0, "0.4 eV": 132.0}, "notes_on_the_results": {"cautions": ["In this cell, the program found no broadening at which the conductivity is level at 300 K.", "Among the checked alloys that were calculated at 100 to 200 µΩ cm, one constant did as well as this method (22%), so a small difference from another such alloy may not be real."]}}, "density_of_states": {"method": "Our sums over the same levels, in r²SCAN without spin, by our plane-wave PAW DFT code, each broadened by exp(−x²/s²) with s = 0.15 eV, and counting both spins.", "known_error": "It wasn't checked against measurements. A measured Sommerfeld coefficient is larger than the bare one, by the electrons' coupling to vibrations and spins.", "at_the_fermi_level_per_ev_and_atom": 0.38}, "notes_on_the_results": {"caution": ["Some or all of this alloy's cells have partly unmixed, into domains about as wide as a cell. So the values can depend on the cell's size, and needn't be a uniform glass's."]}, "run_times": ["r²SCAN ground state and Kubo–Greenwood sums in our DFT code (99 atoms): 199 s on 16 vCPUs (AMD EPYC)."]}